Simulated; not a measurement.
{"formula": "Cs2Cu3CoF10", "space_group": "P-1", "property": "relaxed structure and formation energy", "method": {"name": "r²SCAN+U (U = 2.3 eV on Co)", "program": "dft", "known_error": "On oxides and halides with a U in our tests, it missed measured formation enthalpies by 0.03 eV per atom and volumes by 1% on average. Its competing phases and elements may have used any of our builds. Put on one zero, their energies agreed within 0.13 meV per atom in nine of ten, but about one magnetic run in fifty ended in another state."}, "notes": ["The hull is built from a list of measured and predicted phases of these elements, in the same method. Most of those were relaxed by a learned potential and then loosely by DFT, which in a few left the potential's cell as it was.", "The energies of the metals with a U, and of O₂, F₂ and Cl₂, each have a shift that is fitted to measured formation enthalpies.", "In our tests on fluorides of Cr and Co, the method favoured the metal's higher valence by about 0.2 eV per metal atom, which bears on the energy above the hull.", "A label such as Cu1 counts that element's sites, in the structure's order.", "The formation energy is relative to bcc Cs, fcc Cu, Co's fitted energy and F₂'s fitted energy.", "Our list of phases has no other structure of this formula, so none was compared.", "r²SCAN+U can choose the wrong magnetic order, or give one to a crystal that really has none."], "caution": "Some of these results are doubtful; see the notes after them.", "structure": {"cell": {"a": 6.493, "b": 6.819, "c": 7.164, "alpha": 98.63, "beta": 116.58, "gamma": 110.16}, "sites": [["Cs", "2i", 0.2255, 0.367, 0.6315], ["Cu", "1a", 0, 0, 0], ["Cu", "1c", 0, 0.5, 0], ["Cu", "1d", 0.5, 0, 0], ["Co", "1f", 0.5, 0, 0.5], ["F", "2i", 0.1354, 0.7193, 0.9029], ["F", "2i", 0.1828, 0.028, 0.3006], ["F", "2i", 0.2849, 0.6629, 0.3022], ["F", "2i", 0.319, 0.1823, 0.0235], ["F", "2i", 0.3501, 0.9509, 0.6928]], "relaxed_in": "r²SCAN+U (U = 2.3 eV on Co)", "before_relaxation": {"source": "a calculated one from the Alexandria database", "space_group": "P-1", "cell": {"a": 6.731, "b": 6.965, "c": 7.222, "alpha": 99.18, "beta": 116.71, "gamma": 111.07}, "sites": [["Cs", "2i", 0.2283, 0.3697, 0.6258], ["Cu", "1a", 0, 0, 0], ["Cu", "1c", 0, 0.5, 0], ["Cu", "1d", 0.5, 0, 0], ["Co", "1f", 0.5, 0, 0.5], ["F", "2i", 0.1447, 0.7021, 0.8935], ["F", "2i", 0.1791, 0.0144, 0.2978], ["F", "2i", 0.3014, 0.6628, 0.3078], ["F", "2i", 0.3165, 0.1711, 0.0202], ["F", "2i", 0.3495, 0.9431, 0.6854]]}}, "values": {"formation_energy_eV_per_atom": -2.272, "energy_above_hull_meV_per_atom": 0, "band_gap_eV": 1.15, "gap_is_direct": false, "least_direct_gap_eV": 1.19, "density_g_per_cm3": 4.72, "volume_Å3_per_atom": 15.51, "magnetic_order": "ferrimagnetic", "kind_of_order_is_decided_in_this_method": true, "net_moment_μB_per_formula_unit": 0.0, "dimensions_of_bonding": 3, "is_polar": false, "nearest_neighbours_Å": {"Cu–F": 1.86, "Co–F": 2.01, "Cs–F": 2.89}, "neighbours": {"Cs": "11 F at 2.89 to 3.50 Å [1 more F at 3.69 Å]", "Cu1": "6 F (2 at 1.87, 2 at 1.93 and 2 at 2.50 Å)", "Cu2": "4 F (2 at 1.86 and 2 at 1.90 Å) [CuF₄ square]", "Cu3": "6 F (2 at 1.88, 2 at 2.02 and 2 at 2.18 Å) [CuF₆ octahedron, uneven bonds, angles 83 to 97°]", "Co": "6 F (2 at 2.01, 2 at 2.02 and 2 at 2.07 Å) [CoF₆ octahedron, angles 85 to 95°]", "F1": "3 Cu (1 at 1.86, 1 at 2.18 and 1 at 2.50 Å, the nearest two 141° apart) and 2 Cs at 3.24 and 3.29 Å", "F2": "1 Cu at 1.87 Å, 1 Co at 2.01 Å (Cu–F–Co 136°) and 2 Cs at 2.89 and 3.34 Å", "F3": "1 Cu at 1.90 Å, 1 Co at 2.07 Å (Cu–F–Co 133°) and 3 Cs (1 at 3.08, 1 at 3.39 and 1 at 3.50 Å)", "F4": "2 Cu at 1.93 and 2.02 Å (111° apart) and 2 Cs at 3.04 and 3.15 Å", "F5": "1 Cu at 1.88 Å, 1 Co at 2.02 Å (Cu–F–Co 133°) and 2 Cs at 3.03 and 3.25 Å"}, "shortest_distances_of_other_pairs_Å": {"Cu–Cu": 3.25, "Cu–Co": 3.58, "Cs–Cu": 3.69, "Cs–Co": 3.77, "Cs–Cs": 3.89}, "lowest_mixture_of_other_formulas": [{"formula": "CsCu2F5", "space_group": "P2_1/c", "share_of_atoms": 0.5, "formation_energy_eV_per_atom": -2.179}, {"formula": "CsCuF3", "space_group": "I4/mcm", "share_of_atoms": 0.312, "formation_energy_eV_per_atom": -2.365, "structure_is_by_analogy": true}, {"formula": "CoF2", "space_group": "P4_2/mnm", "share_of_atoms": 0.188, "formation_energy_eV_per_atom": -2.363, "structure_is_from": "the Materials Project"}], "energy_above_that_mixture_meV_per_atom": 0}, "notes_on_the_results": {"notes": ["DFT reaches this structure both by itself and after a learned potential has taken the relaxation's first steps. No distortion of lower symmetry was looked for, except any that an order of spins or orbitals brings, so the crystal may be unstable against one.", "Through their 6 F, Cu1 and Cu3 each share edges with 2 Cu, and corners with 2 Cu (Cu–F–Cu 102 to 141°) and 2 Co. Through its 4 F, Cu2 shares corners with 4 Cu (Cu–F–Cu 102 to 141°) and 2 Co. Through its 6 F, Co shares corners with 6 Cu. That count leaves out Cs.", "Occupations of the d shells' natural orbitals, out of 1 for each spin, with U = 2.3 eV on Co: Co, majority 1.00 × 3, 0.99 × 2 and minority 1.00 × 2, 0.09, 0.08, 0.03.", "The electrons with a U may settle in several states, and this is the lowest that a search found in this cell.", "The band gap is indirect, from the zone-boundary point k = (0, 0.5, 0) to Γ. Both edges of the gap belong to the spin of the negative moments. The least direct gap within one spin lies at a point near k = (0.01, 0.32, −0.04). Here k is in the reciprocal axes of the conventional cell.", "The crystal has moments on Cu, which has no U, and in our tests on such compounds the gap in r²SCAN+U was typically a third of HSE06's."]}, "run_times": {"relaxation_and_ground_state": ["The learned potential PET-OMat, first guess at the structure, which DFT may not use (16 atoms): 14 s on 4 vCPUs (AMD EPYC).", "r²SCAN+U single point, 25 runs (spin-polarised): from 9 s (16 atoms, 48 k-points, light settings) to 66 s (16 atoms, 180 k-points) on 16 vCPUs, summing to 10 min.", "r²SCAN+U single point, 3 runs (16 atoms, light settings): from 18 s (3×3×3 k-mesh, spin-polarised) to 23 s (48 k-points) on 4 vCPUs (Intel Xeon), summing to 63 s.", "r²SCAN+U search for the lowest filling of the orbitals, 3 runs (16 atoms, 12 k-points, spin-polarised, light settings): 32 s to 6.0 min each on 4 vCPUs (Intel Xeon), summing to 8.9 min.", "r²SCAN+U relaxation, 3 runs (16 atoms, spin-polarised): from 16 s (3×3×3 k-mesh, 6 steps) to 54 s (80 k-points, 10 steps) on 16 vCPUs (Intel Xeon), summing to 1.8 min.", "r²SCAN+U single point with band energies, 2 runs (16 atoms, 180 k-points, spin-polarised): 25 s (bands at 161 k-points) and 56 s (bands at 29 k-points) on 16 vCPUs.", "Together these used 4.3 vCPU-hours."]}}